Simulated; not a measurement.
{"formula": "MgMoO4", "space_group": "C2/m", "property": "point defect", "of": {"defect": "interstitial O"}, "method": {"name": "r²SCAN supercell at one k-point, searched from several starting structures in PBEsol, relaxed in VASP, given its energies by single points in our DFT code, corrected for its size, and set against HSE06's band edges", "program": "VASP 6.6.1 for the supercells' structures, with our DFT code for their energies, our DFT code for the band edges and the permittivity, and pydefect 0.10.1 for the correction", "known_error": "This sort of defect wasn't checked systematically, but donors' levels deeper than 0.1 eV were 0.4 eV from measured ones on average, and anion vacancies' 0.6 eV; formation energies were 0.5 eV off for Schottky and Frenkel pairs, nearly all in halides, and a like calculation of neutral oxygen vacancies was 0.8 eV off. All those tests but the oxygen vacancies' had VASP's energies for the supercells, and not our DFT code's. The cells weren't relaxed again in our DFT code, which would usually change the energies only slightly. A capture's relaxation and emission peak are more sensitive to that."}, "notes": ["Charges from +2 to −2 were calculated, in a supercell of 96 atoms whose images lie 10.6 Å apart. There, at one mean-value k-point, away from Γ, VASP relaxed 17 defect structures with PBEsol, and then, with r²SCAN, the best at each charge that the defect held. A relaxation stops, often at its first step in the second functional, once it is predicted to gain under 4 meV more in the first or 8 meV in the second, and that gain is counted. One that runs out of steps may have up to 50 meV left. The size correction (after Kumagai and Oba) uses a static permittivity of 6.8 to 7.3 by axis.", "The remaining notes are on the crystal's structure and ground state.", "In a wide-gap oxide of Ti, V, Nb, Ta, Mo or W, the gap in r²SCAN is typically 0 to 15% below the measured edge of absorption, by our tests."], "values": {"host_band_gap_eV": 5.2, "stable_charges": [2, 1, 0, -2], "further_charges_may_be_stable": true, "transition_levels": [{"charges": "+2/+1", "above_valence_band_eV": 0.32, "below_conduction_band_eV": 4.88}, {"charges": "+1/0", "above_valence_band_eV": 1.76, "below_conduction_band_eV": 3.44}, {"charges": "0/-2", "above_valence_band_eV": 3.04, "below_conduction_band_eV": 2.16}], "formation_energy_with_fermi_level_at_valence_band_top_eV": {"+2": 0.57, "+1": 0.89, "0": 2.64, "-1": 5.75, "-2": 8.72}, "formation_energy_with_fermi_level_in_mid_gap_eV": 2.64, "growth_for_these_energies": {"favours_the_defect": "most", "chemical_potentials_from_elements_at_0_K_eV": {"O": -1.1}, "in_equilibrium_with": ["O₂ gas at 1000 K and 1 bar"]}, "opposite_growth": {"chemical_potentials_from_elements_at_0_K_eV": {"O": -2.43}, "in_equilibrium_with": ["solid MgO from the Materials Project", "solid Mg₂Mo₃O₈ from our own calculations"], "adds_to_formation_energy_eV": 1.33}, "unpaired_electrons": {"+2": 0, "+1": 1, "0": 0, "-2": 0}, "capture_of_a_carrier": {"charge_before": -2, "captures": "hole", "zero_phonon_line_eV": 2.98, "relaxation_energy_eV": null, "mean_phonon_energy_meV": null, "huang_rhys_factor": null, "classical_barrier_to_nonradiative_capture_eV": null, "emission_peak_if_radiative_eV": null, "emission_width_at_300_K_eV": null}}, "structure": {"cell": {"a": 10.289, "b": 9.276, "c": 7.042, "beta": 107.12}, "sites": [["Mg", "4g", 0, 0.1793, 0], ["Mg", "4i", 0.201, 0, 0.3579], ["Mo", "4h", 0, 0.2496, 0.5], ["Mo", "4i", 0.2697, 0, 0.905], ["O", "4i", 0.1407, 0, 0.0392], ["O", "4i", 0.1995, 0, 0.6453], ["O", "8j", 0.0417, 0.1527, 0.3037], ["O", "8j", 0.1343, 0.3441, 0.0282], ["O", "8j", 0.1419, 0.3555, 0.6084]], "relaxed_in": "r²SCAN", "starting_structure": "a measured one from the Crystallography Open Database"}, "ground_state": {"method": "r²SCAN", "program": "our DFT code", "energy_above_hull_meV_per_atom": 0, "magnetic_order": "none"}, "notes_on_the_results": {"notes": ["Aligned by the mean electrostatic potential, HSE06's valence-band top lies 0.72 eV below r²SCAN's, and its conduction-band bottom 0.38 eV above r²SCAN's, whose gap is 4.10 eV with the supercell's settings. Unless it is said below, a deep level stays put while those edges move, so its depth changes by that edge's shift.", "The formation energies and levels are from single points in our DFT code with r²SCAN, at the same k-point, on the structures that VASP relaxed: the perfect cell's and the defect's at charges of +2, +1, 0, −1 and −2. The elements' energies are our DFT code's too, as the chemical potentials are. The structures, the spins, the orbitals that decide which states count and the relaxation that follows a capture are VASP's. So are r²SCAN's own gap and band edges above, and the energy by which the perfect crystal traps a carrier, which therefore compares only roughly with the energies here.", "The level (0/−2) takes more than one electron at once, but there the charge −1 lies 0.06 eV higher, so near that a negative U isn't shown.", "At a charge of −2, it has 1 Mo at 1.77 Å. At a charge of 0, it has 1 O at 1.53 Å. At a charge of +1, with one unpaired electron and 91% of the atoms' spin on two O, it has 1 O at 1.34 Å. At a charge of +2, it has 2 O at 1.43 to 1.54 Å.", "From its element at 0 K, whatever else that would form, it costs 1.10 eV less.", "At a charge of −2 the defect can capture a hole from the valence-band top, which frees 2.98 eV. The energy that the atoms then give to phonons is uncertain, since before they move the captured carrier may lie partly in a band, so it isn't given, and nor is what follows from it. Any error in HSE06's gap passes into these energies. This capture is at the level (−1/−2), 2.98 eV above the valence-band top and 2.22 eV below the conduction-band bottom. That isn't among the levels above, since the state at a charge of −1 misses being stable by 0.06 eV where it comes nearest. In that state, with one unpaired electron and 85% of the atoms' spin on two O, it has 1 Mo at 1.84 Å, 1 Mg at 2.05 Å and 1 O at 2.08 Å, and one O atom has moved 0.9 Å away from it. The hole is taken from its band's edge, though by this method it first traps itself in this crystal, by 0.75 eV, which would lower the zero-phonon line by as much.", "O₂ is taken as no richer than at 1000 K and 1 bar, and all else is at 0 K. With the Fermi level less than 0.83 eV below the conduction-band bottom its energy is below zero, so it would form until it had pushed the Fermi level back.", "The level (+2/+1) lies inside r²SCAN's own valence band, and would leave the gap if it moved with that edge to HSE06's. By this method, the last hole at a charge of +2 is bound hardly more deeply, if at all, than one that traps itself in the perfect crystal, which gains 0.75 eV with its self-interaction avoided. So it may belong or pass to the host, and that charge may not be stable. Each charge's spin was chosen in PBEsol, at a k-point that splits degenerate levels, so a higher one may be the true one. Only its likeliest places were calculated, so a lower one may have been missed. Only the nearest neighbours are listed, so longer bonds may be left out. In such a compound of Mo, HSE06's gap may be too wide as well as too narrow, and the levels' depths err with it. The edges' error also passes into the formation energies of charged states, and of those with a shallow or localised carrier."]}, "run_times": {"this_property": ["Our DFT code, r²SCAN single point, 7 runs: from 21 s (24 atoms, 36 k-points) to 85 s (97 atoms, 1 k-point, charged cell) on 4 vCPUs (Intel Xeon), summing to 6.2 min.", "Our DFT code, HSE06 single point with band energies (24 atoms, 18 k-points, bands at 5 k-points): 87 s on 16 vCPUs (AMD EPYC).", "Our DFT code, r²SCAN single point with band energies (24 atoms, 75 k-points, bands at 4 k-points): 7 s on 16 vCPUs (AMD EPYC).", "Our DFT code, r²SCAN DFPT Γ-point phonons, permittivity and Born charges with their ground state (24 atoms, 36 k-points, further k-points of its own for the field's response): 3.5 min on 4 vCPUs (Intel Xeon Platinum 8375C).", "pydefect, finite-size charge corrections, 18 runs: 2 to 5 s each on 4 vCPUs, summing to 50 s.", "Its runs, timed or not, include those on the perfect crystal, and any on an element, but not those behind its hull of competing phases."]}}